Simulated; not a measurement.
{"material": "bilayer SrBi₂O₄", "family": "bilayers of layered halides, oxides and other crystals", "design": {"layer": "SrBi2O4"}, "joint": "bilayer SrBi₂O₄", "method": "Two layers in vacuum, at 0 K, with their atoms and lattice relaxed in r²SCAN+rVV10 (PAW, 500 eV, and 700 eV for the lattice). They are also pressed up to 1.2 Å closer and relaxed again, and the lower minimum is kept. Stiffnesses are those between the layers' centres of mass, with each plane of atoms free to move as a whole, and that for shear is the mean of two directions. The parted layers keep the joint's lattice. Where a crystal has two unlike gaps that alternate, only one is calculated. Band gaps are found on a k-mesh, where any spin–orbit shift is r²SCAN's, and any shift to HSE06 is interpolated from a mesh that may be coarser. Energies and forces have no spin–orbit coupling or dipole correction. No other stacking, magnetic order or charge-density wave is sought.", "check_against_measurements": {"summary": "The gap was compared with those of 43 bulk crystals (Crystallography Open Database), 36 of them with halogens outermost. On the 40 that gave a value it was 0.02 Å too wide on average, and 0.11 Å off in a change between two of them, against 1.0 Å for predicting none. Only three had gaps under 2 Å, which came out about 0.16 Å too narrow, and without them the error is 0.09 Å against 0.46. All but one had at most 8 atoms in a layer's cell, as only half of the list does. The comparison leaves out hydroxides, which are unchecked, and five layers with pnictogens outermost that had been compared earlier, one of which was 1.1 Å wider than its bulk crystal. The stiffnesses were compared with 13 crystals' each, nearly all from a bulk crystal's elastic constants or vibrations, which needn't be a bilayer's. A change in the shear stiffness was off by a factor of 2.3, against 2.7 for predicting none, and one in the normal stiffness by a factor of 2.6, which is no better than predicting none. Without that same pnictogen the factors are 1.5 and 1.9. The work of separation is unchecked.", "properties": {"gap between the layers": {"bar": "met", "least_change_taken_as_resolved": "0.35 Å"}}, "failed": {"normal stiffness": "an error in a change of 0.96 in the logarithm, against a bar of 0.25 and 0.88 for predicting no change"}}, "start": "The layers began as they lie in a library's structure of the crystal, in space group 12, which a learned potential had relaxed. Their gap began at 3.28 Å. Once relaxed, they were pressed 1.2 Å closer and relaxed again, which led to the same energy, within 0.002 J/m².", "spins": "The calculation has no spin polarisation.", "k_mesh": [13, 9], "values": {"normal_stiffness_GPa_per_nm": 60.3, "breathing_mode_per_cm": 21.5, "breathing_mode_share_of_rigid_motion": 0.98, "shear_stiffness_GPa_per_nm": 18.7, "shear_modes_per_cm": [10.0, 13.2], "gap_between_outermost_nuclei_angstrom": 2.875, "nearest_atoms": "O–Bi", "nearest_distance_angstrom": 3.42, "work_of_separation_J_per_m2": 0.353, "rigid_pull_angstrom_and_J_per_m2": [[-0.3595, 0.0648], [-0.1795, 0.0133], [0.0005, 0.0], [0.1805, 0.0093], [0.3605, 0.0312], [0.5405, 0.0593], [0.7205, 0.0895], [0.9005, 0.1192], [1.0805, 0.1473]], "one_layer_as_it_lies_in_the_joint": {"method": "HSE06 plus r²SCAN's spin–orbit shift", "band_gap_eV": 4.03}, "bilayer": {"method": "HSE06 plus r²SCAN's spin–orbit shift", "band_gap_eV": 3.72}}, "structure_before_relaxing": {"lattice_angstrom": [[4.4218, 0.0, 0.0], [0.0, 6.3201, 0.0], [0.0, 0.0, 32.4]], "symbols": ["Sr", "Bi", "Bi", "O", "O", "Bi", "O", "Sr", "O", "O", "O", "Bi", "O", "O", "Sr", "Bi", "Bi", "O", "O", "Bi", "O", "Sr", "O", "O", "O", "Bi", "O", "O"], "positions_angstrom": [[0.0, 3.247, 11.456], [2.211, 4.141, 8.236], [0.0, 5.611, 14.281], [0.0, 5.662, 12.236], [2.211, 4.09, 10.281], [2.211, 2.792, 14.56], [2.211, 2.19, 12.588], [2.211, 0.185, 11.061], [0.0, 3.427, 14.336], [0.0, 1.242, 9.929], [0.0, 4.787, 8.084], [0.0, 0.64, 7.957], [2.211, 0.006, 8.181], [2.211, 4.965, 14.433], [2.211, 2.285, 21.339], [0.0, 3.178, 18.119], [2.211, 4.649, 24.164], [2.211, 4.699, 22.119], [0.0, 3.128, 20.164], [0.0, 1.83, 24.443], [0.0, 1.227, 22.471], [0.0, 5.542, 20.944], [2.211, 2.464, 24.219], [2.211, 0.28, 19.812], [2.211, 3.825, 17.967], [2.211, 5.997, 17.84], [0.0, 5.363, 18.064], [0.0, 4.002, 24.316]], "layer": [0, 0, 0, 0, 0, 0, 0, 0, 0, 0, 0, 0, 0, 0, 1, 1, 1, 1, 1, 1, 1, 1, 1, 1, 1, 1, 1, 1]}, "structure": {"lattice_angstrom": [[4.3251, 0.0, 0.0], [0.0, 5.9558, 0.0], [0.0, 0.0, 32.4]], "symbols": ["Sr", "Bi", "Bi", "O", "O", "Bi", "O", "Sr", "O", "O", "O", "Bi", "O", "O", "Sr", "Bi", "Bi", "O", "O", "Bi", "O", "Sr", "O", "O", "O", "Bi", "O", "O"], "positions_angstrom": [[0.0, 2.839, 11.699], [2.163, 3.438, 8.569], [0.0, 5.392, 14.235], [0.0, 5.273, 12.228], [2.163, 3.548, 10.574], [2.163, 2.595, 14.762], [2.163, 1.782, 12.895], [2.163, 0.029, 11.091], [0.0, 3.226, 14.434], [0.0, 1.094, 9.877], [0.0, 4.131, 8.47], [0.0, 0.257, 8.027], [2.163, -0.35, 8.384], [2.163, 4.696, 14.364], [2.163, 2.298, 21.308], [0.0, 2.891, 18.164], [2.163, 4.845, 23.831], [2.163, 4.735, 21.826], [0.0, 3.009, 20.172], [0.0, 2.07, 24.372], [0.0, 1.233, 22.523], [0.0, 5.444, 20.701], [2.163, 2.677, 24.016], [2.163, 0.545, 19.505], [2.163, 3.587, 18.036], [2.163, 5.687, 17.637], [0.0, 5.057, 17.965], [0.0, 4.152, 23.93]], "layer": [0, 0, 0, 0, 0, 0, 0, 0, 0, 0, 0, 0, 0, 0, 1, 1, 1, 1, 1, 1, 1, 1, 1, 1, 1, 1, 1, 1]}, "run_times": ["r²SCAN+rVV10 relaxation of the lattice in the DFT code, 2 runs (28 atoms): 1,200 to 1,647 s each on 16 vCPUs (Intel Xeon).", "r²SCAN+rVV10 relaxation, 3 runs (14 to 28 atoms): 146 to 327 s each on 16 vCPUs (AMD EPYC).", "r²SCAN+rVV10 single points, 25 runs (28 atoms): 69 to 1,380 s each on 16 vCPUs (AMD EPYC, Intel Xeon).", "r²SCAN+rVV10 band edges, 4 runs (14 to 28 atoms): 25 to 54 s each on 16 vCPUs (AMD EPYC, Intel Xeon).", "r²SCAN spin–orbit band edges, 2 runs (14 to 28 atoms): 52 to 205 s each on 60 vCPUs (AMD EPYC).", "HSE06 band edges, 2 runs (14 to 28 atoms): 306 to 4,835 s each on 16 vCPUs (Intel Xeon)."]}